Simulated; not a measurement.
{"formula": "KAsBr3", "space_group": "C2/m", "property": "spin–orbit splittings at the band edges", "method": {"name": "r²SCAN with spin–orbit coupling", "program": "dft", "known_error": "In our tests on 11 semiconductors with no atom heavier than tellurium, r²SCAN's split-off energies were typically 5% under the measured ones (in Carrier and Wei, arXiv:cond-mat/0403409), while its gaps are usually too narrow, and its spin splittings have had only one test against measurement (Sakano et al., arXiv:1205.3005)."}, "notes": ["The bands, and so the gap, were made self-consistent with spin–orbit coupling, with no atom moved.", "The crystal has an inversion, which with time reversal keeps every level twofold, so no band's spins are split.", "Coordinates of k are in the reciprocal axes of the conventional cell.", "The remaining notes are on the crystal's structure and ground state.", "The gap of a halide in r²SCAN+rVV10 is typically 25 to 35% too narrow, by our tests."], "values": {"r²SCAN_gap_without_the_coupling_eV": 2.63, "r²SCAN_gap_with_the_coupling_eV": 2.61, "valence_top_at": "zone-boundary point k = (0, 1, 0)", "conduction_bottom_at": "zone-boundary point k = (0, 1, 0.5)", "valence_spin_splitting_meV": 0, "valence_spin_splitting_coefficient_α_eV_Å": 0, "conduction_spin_splitting_meV": 0, "conduction_spin_splitting_coefficient_α_eV_Å": 0}, "structure": {"cell": {"a": 8.419, "b": 8.755, "c": 10.254, "beta": 93.58}, "sites": [["K", "4g", 0, 0.2443, 0], ["As", "4i", 0.4295, 0, 0.6028], ["Br", "4i", 0.2505, 0, 0.9065], ["Br", "8j", 0.0858, 0.292, 0.6856]], "relaxed_in": "r²SCAN+rVV10", "starting_structure": "a calculated one from the Alexandria database"}, "ground_state": {"method": "r²SCAN+rVV10", "program": "dft", "energy_above_hull_meV_per_atom": 83, "magnetic_order": "none"}, "notes_on_the_results": {"notes": ["Without the coupling, the conduction edge at the zone-boundary point k = (0, 1, 0.5) has three levels within 277 meV. With it, the second pair of levels there lies 270 meV higher than the first, and the third 277 meV higher. The closest fit to one threefold level has a split-off energy of under 1 meV. That doesn't count as a value, since unrelated levels can fit so small an energy by chance.", "Without the coupling, the valence edge isn't a threefold level that lies clear of the other bands, so it gets no split-off energy.", "The remaining notes are on the crystal's structure and ground state.", "The crystal's relaxation began in space group P-1 with 10 atoms in the primitive cell, and ended within 0.03 Å of the higher symmetry of space group C2/m."]}, "run_times": {"this_property": ["r²SCAN single point (10 atoms, 32 k-points): 12 s on 4 vCPUs (Intel Xeon).", "r²SCAN single point (10 atoms, 108 k-points): 11 s on 16 vCPUs (Intel Xeon).", "r²SCAN single point with band energies, 2 runs (10 atoms, 32 k-points): 8 s (bands at 45 k-points) and 9 s (bands at 132 k-points) on 16 vCPUs (Intel Xeon).", "r²SCAN single point with band energies (10 atoms, 32 k-points, bands at 30 k-points): 43 s on 4 vCPUs (Intel Xeon).", "r²SCAN+SOC single point with band energies (10 atoms, 32 k-points, with a search for the band edges over many further k-points): 29 s on 16 vCPUs (Intel Xeon).", "Together these used 19 vCPU-minutes."]}}